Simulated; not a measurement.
{"material": "amorphous SrTiO₃", "defect": "S in place of O", "method": "These results are calculated by density functional theory, in the hybrid HSE06 unless a key names another functional. The film is modelled by 6 periodic cells, with no surface, which were chosen from 8 for a low energy and a wide gap. First the learned potential PET-MAD-S 1.6 quenched them from the melt at about 60 K/ps, with springs to keep hot anions from pairing. r²SCAN then aged each by keeping whichever of over 100 local disturbances lowered it, and r²SCAN+rVV10 relaxed it to zero stress. Plain r²SCAN then relaxed its atoms once more. Each site is a random O atom of a cell. The film only relaxes about the defect, and isn't melted or annealed with it, so an impurity that was there during growth may be bonded otherwise. Our plane-wave PAW DFT code relaxed each charge at fixed volume and spin, first in r²SCAN (500 eV) from distorted starts and from the neighbouring charges' structures, and then in HSE06 (450 eV) from the best of those, at Γ. Spin–orbit coupling and zero-point motion are left out. Charged cells have Kumagai and Oba's correction, and vertical levels that of Gake et al., both in our own code, with the film's dielectric constants from perturbation theory in r²SCAN, at Γ in one to three of its cells.", "known_error": "In our tests, mostly on vacancies, H and main-group guests in oxides and nitrides, a site's thermodynamic level in HSE06 moved by 0.05 eV in VASP at the same structures (root mean square), by 0.2 in a cell four times as large, and by 0.2 with 60% more starts, which moved a mean of six sites by 0.1. Most hardly moved, and a few by 1 eV or more. Those starts moved HSE06's vertical levels by 0.4 eV, and formation energies in both HSE06 and r²SCAN by 0.2, apart from two sites in Si₃N₄. Where we compared them, HSE06's gaps of such cells lay from about 1.5 eV under measured ones (SiO₂ and AlN) to about 1 over (Nb₂O₅), so whether a level near an edge is in a real film's gap isn't settled.", "check_against_measurements": "In HSE06, eleven vertical levels in amorphous oxides were 0.9 eV from measured absorption, photoemission and detrapping energies (root mean square), which misses our bar of 0.6, though an absorption also has the attraction that these leave out. The error in a change was 1.2 eV, against 2.1 for predicting none. HSE06's thermodynamic levels in two silicate glasses failed against redox potentials in melts: under 80% of pairs were in order, and changes were worse than predicting none. A melt compensates each charge and these cells don't, and the errors follow the defect's charge, by about 1 eV for each unit.", "definitions": "A level is the Fermi level at which two relaxed charges are equal in energy, whatever barrier lies between them. A vertical level keeps the atoms of its first charge, and has no attraction between electron and hole. Each method's edges are its own highest filled and lowest empty levels of the same cell with nothing added. They can be tail states, and they and the film's own traps can lie on the miscoordinated atoms that a fast quench leaves. U is the level at which a charge gains an electron less that at which it loses one. It is given only at sites where every carrier is on or beside the defect, so its mean needn't be the difference of the mean levels. A carrier counts as spread if under about half of it lies in a sphere of 15 atoms' volume. So small a cell can't hold a shallow, hydrogen-like state. A state with no unpaired electron is spin-restricted. Each method has its own state of each charge, which is the lowest that it found, except that one with a spread carrier has to be 0.7 eV lower to count, and one with a carrier trapped elsewhere 0.5 eV. Charges that weren't tried can be lower, as the film itself can trap further carriers. A bond is any contact within 0.45 Å of the covalent radii's sum that no third atom bridges at over 80°. Formation energies have the Fermi level at the method's own valence edge, and exchange atoms with orthorhombic S₈ and O₂ molecules. They leave out what the glass itself gained, where undoing the defect shows a gain.", "charges_tried": ["+2", "+1", "0", "−1"], "sites": 6, "levels": [{"charges": "+2/+1", "above_valence_edge_in_hse06_ev": {"mean": 2.52, "standard_deviation": 0.32, "sites": 6}, "below_conduction_edge_in_hse06_ev": {"mean": 2.29, "standard_deviation": 0.29, "sites": 6}, "above_valence_edge_by_site_in_hse06_ev": [2.29, 2.39, 2.4, 2.39, 3.17, 2.48], "above_valence_edge_in_r2scan_ev": {"mean": 1.6, "standard_deviation": 0.32, "sites": 6}}, {"charges": "+1/0", "above_valence_edge_in_hse06_ev": {"mean": 1.53, "standard_deviation": 0.28, "sites": 6}, "below_conduction_edge_in_hse06_ev": {"mean": 3.27, "standard_deviation": 0.27, "sites": 6}, "above_valence_edge_by_site_in_hse06_ev": [1.41, 1.45, 1.66, 1.3, 2.04, 1.33], "above_valence_edge_in_r2scan_ev": {"mean": 0.85, "standard_deviation": 0.24, "sites": 6}}, {"charges": "0/−1", "above_valence_edge_in_hse06_ev": {"mean": 4.07, "standard_deviation": 0.14, "sites": 6}, "below_conduction_edge_in_hse06_ev": {"mean": 0.73, "standard_deviation": 0.17, "sites": 6}, "above_valence_edge_by_site_in_hse06_ev": [4.09, 4.31, 3.95, 3.95, 3.97, 4.15], "above_valence_edge_in_r2scan_ev": {"mean": 3.34, "standard_deviation": 0.17, "sites": 6}, "notes_on_hse06": ["At all 6 sites the spin changes on the atoms beside the S, and hardly on the S itself."]}, {"charges": "+2/0", "above_valence_edge_in_hse06_ev": {"mean": 2.03, "standard_deviation": 0.29, "sites": 6}, "below_conduction_edge_in_hse06_ev": {"mean": 2.78, "standard_deviation": 0.27, "sites": 6}, "above_valence_edge_by_site_in_hse06_ev": [1.85, 1.92, 2.03, 1.84, 2.6, 1.91], "above_valence_edge_in_r2scan_ev": {"mean": 1.22, "standard_deviation": 0.27, "sites": 6}}], "vertical_levels": [{"from_charge": "+2", "to_charge": "+1", "above_valence_edge_in_hse06_ev": {"mean": 4.65, "standard_deviation": 0.2, "sites": 2}, "below_conduction_edge_in_hse06_ev": {"mean": 0.34, "standard_deviation": 0.22, "sites": 2}, "above_valence_edge_by_site_in_hse06_ev": [null, 4.51, null, null, 4.79, null], "notes_on_hse06": ["At 4 of the 6 sites there is no value, as a carrier lay away from the defect, the orbital nearest the gap wasn't the defect's, the changed state wasn't found on it, or a calculation failed. The mean leaves such sites out."]}, {"from_charge": "+1", "to_charge": "+2", "above_valence_edge_in_hse06_ev": {"mean": -0.15, "standard_deviation": 0.44, "sites": 5}, "below_conduction_edge_in_hse06_ev": {"mean": 4.96, "standard_deviation": 0.36, "sites": 5}, "above_valence_edge_by_site_in_hse06_ev": [null, -0.23, -0.22, -0.34, 0.6, -0.57], "notes_on_hse06": ["At 1 of the 6 sites there is no value, as a carrier lay away from the defect, the orbital nearest the gap wasn't the defect's, the changed state wasn't found on it, or a calculation failed. The mean leaves such sites out.", "At 4 of the 6 sites it lies within the valence band."]}, {"from_charge": "+1", "to_charge": "0", "above_valence_edge_in_hse06_ev": {"mean": 3.11, "standard_deviation": 0.39, "sites": 6}, "below_conduction_edge_in_hse06_ev": {"mean": 1.7, "standard_deviation": 0.37, "sites": 6}, "above_valence_edge_by_site_in_hse06_ev": [2.87, 2.93, 3.19, 2.81, 3.86, 3.0]}, {"from_charge": "0", "to_charge": "+1", "above_valence_edge_in_hse06_ev": {"mean": 0.29, "standard_deviation": 0.23, "sites": 6}, "below_conduction_edge_in_hse06_ev": {"mean": 4.52, "standard_deviation": 0.22, "sites": 6}, "above_valence_edge_by_site_in_hse06_ev": [0.01, 0.41, 0.39, 0.06, 0.62, 0.25]}, {"from_charge": "0", "to_charge": "−1", "above_valence_edge_in_hse06_ev": {"mean": 5.18, "sites": 1}, "below_conduction_edge_in_hse06_ev": {"mean": -0.21, "sites": 1}, "above_valence_edge_by_site_in_hse06_ev": [null, null, null, null, 5.18, null], "notes_on_hse06": ["At 5 of the 6 sites there is no value, as a carrier lay away from the defect, the orbital nearest the gap wasn't the defect's, the changed state wasn't found on it, or a calculation failed. The mean leaves such sites out.", "At 1 of the 6 sites it lies within the conduction band."]}, {"from_charge": "−1", "to_charge": "0", "above_valence_edge_in_hse06_ev": {"mean": 2.92, "standard_deviation": 0.18, "sites": 6}, "below_conduction_edge_in_hse06_ev": {"mean": 1.88, "standard_deviation": 0.21, "sites": 6}, "above_valence_edge_by_site_in_hse06_ev": [2.79, 3.25, 2.89, 2.85, 2.76, 3.01]}], "u_by_charge_in_hse06_ev": {"+1": {"mean": -0.99, "standard_deviation": 0.16, "sites": 6}, "0": {"mean": 2.54, "standard_deviation": 0.36, "sites": 6}}, "states_in_hse06": [{"charge": "+2", "sites_by_where_its_carriers_lie": {"on or beside the defect": 6}, "sites_where_it_is_the_lowest_of_the_charges_tried_somewhere_in_the_gap": 6, "sites_by_unpaired_electrons": {"0": 6}, "sites_with_a_new_bond_between_anions": {"O–S": 6}, "bonds_of_the_added_S": {"Sr": {"mean_number": 2.2, "mean_length_angstrom": 3.07}, "O": {"mean_number": 1.0, "mean_length_angstrom": 1.7}, "Ti": {"mean_number": 0.8, "mean_length_angstrom": 2.7}}, "formation_energy_in_r2scan_ev": {"mean": 0.28, "standard_deviation": 0.47, "sites": 6}}, {"charge": "+1", "sites_by_where_its_carriers_lie": {"on or beside the defect": 6}, "sites_where_it_is_the_lowest_of_the_charges_tried_somewhere_in_the_gap": 0, "sites_by_unpaired_electrons": {"1": 6}, "sites_by_element_with_most_spin": {"S": 6}, "spin_on_the_added_S_where_the_state_has_unpaired_electrons": {"mean": 0.62, "standard_deviation": 0.09, "sites": 6}, "bonds_of_the_added_S": {"Sr": {"mean_number": 3.3, "mean_length_angstrom": 3.03}, "Ti": {"mean_number": 1.7, "mean_length_angstrom": 2.64}}, "formation_energy_in_r2scan_ev": {"mean": 1.88, "standard_deviation": 0.43, "sites": 6}}, {"charge": "0", "sites_where_it_is_the_lowest_of_the_charges_tried_somewhere_in_the_gap": 6, "sites_by_unpaired_electrons": {"0": 6}, "bonds_of_the_added_S": {"Sr": {"mean_number": 3.7, "mean_length_angstrom": 2.99}, "Ti": {"mean_number": 1.8, "mean_length_angstrom": 2.55}}, "formation_energy_in_r2scan_ev": {"mean": 2.72, "standard_deviation": 0.55, "sites": 6}}, {"charge": "−1", "sites_by_where_its_carriers_lie": {"on or beside the defect": 6}, "sites_where_it_is_the_lowest_of_the_charges_tried_somewhere_in_the_gap": 6, "sites_by_unpaired_electrons": {"1": 6}, "sites_by_element_with_most_spin": {"Ti": 6}, "spin_on_the_added_S_where_the_state_has_unpaired_electrons": {"mean": 0.01, "standard_deviation": 0.01, "sites": 6}, "bonds_of_the_added_S": {"Sr": {"mean_number": 3.7, "mean_length_angstrom": 2.95}, "Ti": {"mean_number": 1.8, "mean_length_angstrom": 2.6}}, "formation_energy_in_r2scan_ev": {"mean": 6.06, "standard_deviation": 0.58, "sites": 6}}], "film": {"cells": 6, "atoms_in_a_cell": {"O": 63, "Sr": 21, "Ti": 21}, "atoms_of_all_its_cells_by_number_of_bonds_in_r2scan": {"O": {"2": 2, "3": 56, "4": 251, "5": 65, "6": 4}, "Sr": {"4": 1, "5": 1, "6": 40, "7": 49, "8": 28, "9": 6, "11": 1}, "Ti": {"4": 16, "5": 76, "6": 34}}, "density_in_r2scan_rvv10_g_per_cm3": 4.22, "static_dielectric_constant_in_r2scan": 15.33, "electronic_dielectric_constant_in_r2scan": 3.77, "gap_in_hse06_ev": 4.81, "gap_in_r2scan_ev": 3.46, "cells_found_to_trap_one_hole_stably_with_nothing_added_in_hse06": "6 of 6", "level_of_that_hole_above_valence_edge_in_hse06_ev": {"mean": 0.97, "standard_deviation": 0.1, "sites": 6}, "cells_found_to_trap_one_electron_stably_with_nothing_added_in_hse06": "6 of 6", "level_of_that_electron_above_valence_edge_in_hse06_ev": {"mean": 4.03, "standard_deviation": 0.15, "sites": 6}}, "run_times": ["a batch of r²SCAN relaxations in our DFT code, 130 runs (105 atoms): 13 to 811 s each on 16 vCPUs (AMD EPYC, Intel Xeon).", "a batch of HSE06 relaxations in our DFT code, 44 runs (2 to 105 atoms): 22 to 1,046 s each on 16 vCPUs (AMD EPYC).", "a batch of HSE06 single points in our DFT code, 6 runs (105 atoms): 223 to 541 s each on 16 vCPUs (AMD EPYC)."]}